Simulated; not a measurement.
{"formula": "HfNb2Sn", "space_group": "P4/mmm", "property": "orbital make-up of the electronic states", "method": {"name": "r²SCAN, with Löwdin's projections of the states", "program": "our DFT code", "known_error": "In our tests on 61 crystals, our DFT code and VASP agreed within 0.05 eV on a centre and 1 point on a share nine times in ten, but another choice of orbitals often changes a share by 10 to 60% of itself, and typically moves a centre by 0.1 eV, or by 0.3 for an early metal's d and 0.7 for a metal's p."}, "notes": ["Our DFT code projects the states on free atoms' orbitals, made orthogonal by Löwdin's method, and our own script averages over energy, so counts and shares are approximate.", "A shell's centre is the mean energy of the middle 80% of its filled states, over all its element's atoms, and its marks are the means around their 10% and 90% points. Its count includes its share of the bonds, so a formally empty shell has one too.", "Energies are from the Fermi level, and states are counted down to −17 eV. A shell may have gaps between its marks, so its centre is a mean and needn't be a level. Weight in a distant band can pull a mark far out, and the centre too.", "Densities of states are of both spins, and are converged to about 5%, except beside narrow peaks and in dips. Those at the Fermi level are averaged over about 0.1 eV, so beside a steep edge they take in its tail.", "The rest of the states lies in shells that aren't named, such as most elements' outer s, or in no orbital, as between the atoms. Most metals' empty p shells aren't projected on, so their neighbours' counts and shares take in part of that weight.", "These states are calculated without spin–orbit coupling, which would split Hf 5d and Sn 5p."], "structure": {"cell": {"a": 4.107, "c": 4.637}, "sites": [["Hf", "1a", 0, 0, 0], ["Nb", "2e", 0, 0.5, 0.5], ["Sn", "1c", 0.5, 0.5, 0]], "relaxed_in": "r²SCAN", "starting_structure": "a calculated one from the Alexandria database"}, "values": {"filled_shells": {"Hf 5d": {"electrons_per_atom": 3.1, "centre_eV": -2.09, "lower_mark_eV": -5.3, "upper_mark_eV": -0.4}, "Nb 4d": {"electrons_per_atom": 4.3, "centre_eV": -1.8, "lower_mark_eV": -4.0, "upper_mark_eV": -0.5}, "Sn 5s": {"electrons_per_atom": 1.2, "centre_eV": -8.58, "lower_mark_eV": -9.4, "upper_mark_eV": -6.4}, "Sn 5p": {"electrons_per_atom": 2.9, "centre_eV": -3.39, "lower_mark_eV": -5.1, "upper_mark_eV": -1.3}}, "states_at_the_fermi_level_per_eV_per_atom": 0.65, "mean_states_per_eV_per_atom_in_ranges_from_the_fermi_level": {"−1.5 to 0 eV": 0.96, "−0.3 to 0 eV": 0.72, "0 to 0.3 eV": 0.67, "0 to 1.5 eV": 0.6}, "shares_at_the_fermi_level_percent": {"Nb 4d": 61, "Hf 5d": 27, "Sn 5p": 5, "the rest": 7}, "states_at_the_fermi_level_per_eV_per_atom_of_its_element": {"Hf 5d": 0.69, "Nb 4d": 0.79, "Sn 5s": 0.004, "Sn 5p": 0.14}}, "ground_state": {"method": "r²SCAN", "program": "our DFT code", "energy_above_hull_meV_per_atom": 59, "magnetic_order": "none"}, "notes_on_the_results": {"notes": ["Within 1.5 eV of the Fermi level the density of states, per eV and atom and averaged over about 0.1 eV, is highest (1.26) at −0.95 eV. It stays above half of that from −2.98 to +0.62 eV, which reaches beyond those 1.5 eV. Within 1.5 eV of the Fermi level it is lowest (0.32) at +0.85 eV."]}, "run_times": {"this_property": ["Our DFT code, r²SCAN single point with density of states (4 atoms, 648 k-points, 3,584-point k-mesh for the density of states): 50 s on 4 vCPUs (Intel Xeon)."]}}